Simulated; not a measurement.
{"formula": "Nb2VIr9", "space_group": "P4/mmm", "property": "electric field gradients and quadrupole couplings", "method": {"name": "r²SCAN", "program": "dft", "known_error": "These runs use's own PAW data, which differ from the ground state's."}, "notes": ["The gradients are for atoms at rest. Vzz is the tensor's principal value of largest size. A coupling is the size of eQVzz/h, for the isotope's tabulated quadrupole moment Q (Stone, IAEA, INDC(NDS)-0833, 2021). A site's number counts its element's sites in the structure's order.", "Spin–orbit coupling is left out, which can move the gradients at and beside Ir. In our tests it moved some heavy elements' by next to nothing, and Bi's in Bi₂Se₃ by over half."], "caution": "Some of these results are doubtful; see the notes after them.", "values": {"sites": {"Nb": {"Vzz_1e21_V_per_m2": -0.07, "asymmetry": 0.0, "isotope": "93Nb", "quadrupole_coupling_size_MHz": 0.553, "highest_NQR_line_MHz": 0.092}, "V": {"Vzz_1e21_V_per_m2": -0.15, "asymmetry": 0.0, "isotope": "51V", "quadrupole_coupling_size_MHz": 0.19, "highest_NQR_line_MHz": 0.041}, "Ir1": {"Vzz_1e21_V_per_m2": -4.63, "asymmetry": 0.0, "Vzz_axis": "along c", "isotope": "191Ir", "quadrupole_coupling_size_MHz": 91.4, "highest_NQR_line_MHz": 45.7}, "Ir2": {"Vzz_1e21_V_per_m2": -1.43, "asymmetry": 0.92, "Vzz_axis": "at right angles to c", "isotope": "191Ir", "quadrupole_coupling_size_MHz": 28.2, "highest_NQR_line_MHz": 16.0}, "Ir3": {"Vzz_1e21_V_per_m2": -1.66, "asymmetry": 0.0, "Vzz_axis": "along c", "isotope": "191Ir", "quadrupole_coupling_size_MHz": 32.7, "highest_NQR_line_MHz": 16.4}, "Ir4": {"Vzz_1e21_V_per_m2": -2.82, "asymmetry": 0.14, "Vzz_axis": "at right angles to c", "isotope": "191Ir", "quadrupole_coupling_size_MHz": 55.7, "highest_NQR_line_MHz": 27.9}}}, "structure": {"cell": {"a": 3.87, "c": 11.611}, "sites": [["Nb", "2g", 0, 0, 0.3309], ["V", "1a", 0, 0, 0], ["Ir", "1c", 0.5, 0.5, 0], ["Ir", "2e", 0, 0.5, 0.5], ["Ir", "2h", 0.5, 0.5, 0.3315], ["Ir", "4i", 0, 0.5, 0.1612]], "relaxed_in": "r²SCAN", "starting_structure": "a calculated one from the Alexandria database"}, "ground_state": {"method": "r²SCAN", "program": "dft", "energy_above_hull_meV_per_atom": 20, "magnetic_order": "none"}, "notes_on_the_results": {"notes": ["At Ir2, a coarser mesh of k-points changes the gradient by 13%.", "At Ir3, a coarser mesh of k-points changes the gradient by 6%.", "At Ir4, a coarser mesh of k-points changes the gradient by 5%.", "By Löwdin's projections in the DFT code, Ir1's d orbitals hold 7.88 electrons, and dxy + dx²−y² − (dxz + dyz)/2 − dz² is +0.01, with z along the axis of Vzz; Ir3's d orbitals hold 7.89 electrons, and dxy + dx²−y² − (dxz + dyz)/2 − dz² is +0.04, with z along the axis of Vzz; Ir4's d orbitals hold 7.89 electrons, and dxy + dx²−y² − (dxz + dyz)/2 − dz² is +0.03, with z along the axis of Vzz. These counts move charge from anions to cations, so they compare only between sites with like neighbours, and to about 0.03 electron. A positive imbalance makes Vzz more positive, but uneven p orbitals, which aren't counted, often outweigh it.", "The gradient at Ir1, Ir2, Ir3 and Ir4 is less sure than the known error says.", "At Nb and V, a coarser mesh of k-points may change the gradient by up to a quarter, or by 0.04 × 10²¹ V/m² where it is small.", "Where the asymmetry is near 1, Vzz's sign and axis say little."]}, "run_times": {"this_property": ["r²SCAN single point with electric field gradients (12 atoms, 1,152 k-points): 2.1 min on 4 vCPUs (Intel Xeon).", "r²SCAN single point with electric field gradients on a coarser k-mesh as a check (12 atoms, 486 k-points): 19 s on 4 vCPUs (Intel Xeon).", "r²SCAN single point (12 atoms, 486 k-points): 27 s on 4 vCPUs (AMD EPYC).", "Together these used 12 vCPU-minutes."]}}